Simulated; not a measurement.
{"formula": "Y3RuCu", "space_group": "Pmmn", "property": "optical response and colour of a metal", "method": {"name": "r²SCAN", "program": "dft", "known_error": "In our tests on 21 metals, its reflectance near 633 nm missed the measured one by 4 percentage points in the median, but by 19 to 28 in copper, TiN and AuAl₂, and in an earlier test by 38 in VN."}, "notes": ["The spectrum is that of independent particles, without local fields or spin–orbit coupling. The free electrons' damping isn't calculated, but taken as 0.1 eV. The transitions between bands are smeared by 0.1 eV, and their lifetimes, which would smooth peaks and dips, are left out.", "A reflectance is a flat surface's at normal incidence, and the colour is that of its mirror reflection in daylight. They and ε are means over polarisations. The film is free-standing and has that mean ε, and the sunlight is AM1.5G. The sphere is far smaller than the wavelength, and a value for a range is a mean over photon energy.", "r²SCAN puts the filled d bands of Cu too high, so any transitions from them begin too low, in a true metal by some tenths of an eV.", "The lowest plasmon is taken as the first energy at which ε₁ rises through zero with an ε₂ under 2, or under 5 if that zero is sharp. The strongest peak of energy loss can lie far higher. Over 8 eV ε₁ often grazes zero, so the plasmon can be many eV wide, and another zero could have counted. Its energy hasn't been tested against measurement."], "values": {"unscreened_plasma_energy_of_free_electrons_eV": 2.9, "least_unscreened_plasma_energy_over_polarisations_eV": 2.6, "polarisation_of_plasmon_and_onset": "along c", "lowest_plasmon_eV": 11.21, "interband_onset_eV": null, "reflectance_percent": {"450 nm": 56, "550 nm": 55, "633 nm": 54, "650 nm": 54}, "permittivity_at_633_nm": {"ε1": -0.26, "ε2": 19}, "interband_ε2": {"0.5 eV": 60, "0.75 eV": 51, "1 eV": 37, "1.25 eV": 26, "1.5 eV": 24, "2 eV": 19, "3 eV": 12, "5 eV": 5.2}, "plasmonic_quality_−ε1/ε2_at_633_nm": 0.01, "colour_CIELAB": {"L*": 79, "a*": 0, "b*": -1, "C*": 1}, "sunlight_absorbed_by_an_opaque_piece_percent": 41, "daylight_through_a_10_nm_film_percent": 23, "width_of_hyperbolic_range_eV": 0.0, "absorption_of_a_small_sphere_in_water_um2_per_um3": {"400 to 700 nm": 16, "700 to 1350 nm": 5.6}, "mean_interband_ε2_from_800_to_2500_nm": 38}, "structure": {"origin_choice": 2, "cell": {"a": 4.081, "b": 9.022, "c": 6.435}, "sites": [["Y", "2a", 0.25, 0.25, 0.2415], ["Y", "4e", 0.25, 0.0583, 0.7247], ["Ru", "2b", 0.25, 0.75, 0.4658], ["Cu", "2b", 0.25, 0.75, 0.0677]], "relaxed_in": "r²SCAN", "starting_structure": "a calculated one from the Alexandria database"}, "ground_state": {"method": "r²SCAN", "program": "dft", "energy_above_hull_meV_per_atom": 78, "magnetic_order": "none"}, "notes_on_the_results": {"notes": ["The free electrons' plasma energy is 2.90 eV (3.0 along a, 2.6 along b and 3.1 along c). The plasmon is given for light polarised along c, where the crystal conducts best. With the transitions between bands, the lowest plasmon lies at 11.21 eV, where that polarisation's ε₁ rises through zero and ε₂, with the free electrons' part, is 0.92.", "For light polarised along c, the ε₂ of the transitions between bands is already over 1 at 0.3 eV, the lowest energy that is looked at, so no onset is given. A clear window, in which it stays under 1 just above the plasmon, is looked for only where the plasmon lies under 5 eV.", "At 633 nm, by axis, ε is 3.1 + 20i along a, 2.6 + 19i along b and −6.5 + 19i along c. Depending on the polarisation, it reflects 51% along a, 51% along b and 60% along c, a contrast of 9 points.", "The absorption of a small sphere of it in water has no strong, clear peak between 0.5 and 5 eV, but rises to 93 μm² per μm³ by 5 eV. The sphere's plasmon needs ε₁ near −3.5 and a small ε₂.", "From 1.32 eV to 2.28 eV, ε₁ is negative for one polarisation and positive for another, and that is the widest of several such stretches. But to count as hyperbolic it has to be larger in size than ε₂ in both, and no such range is 0.05 eV wide. Within that stretch it comes nearest at 2.00 eV, where ε is 3.4 + 20i along a, 2.2 + 20i along b and −6.2 + 18i along c."]}, "run_times": {"this_property": ["r²SCAN single point with independent-particle optics (10 atoms, 240 k-points, 120-point k-mesh for the optics, 177 bands, k·p interpolation between the k-points): 2.0 min on 4 vCPUs (AMD EPYC)."]}}